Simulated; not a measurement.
{"material": "amorphous Al₅₅Si₂₆P₁₉ oxide", "nominal_atomic_percent": {"Al": 19.5, "O": 64.54, "P": 6.74, "Si": 9.22}, "how_its_cells_were_made": "The learned potential PET-MAD-S 1.6 cooled 6 melts of about 99 atoms (starting temperature 3300 to 4300 K) at 74 to 94 K/ps, with its pressure corrected to DFT's, to 45% of their starting temperature, and then to 300 K in a few ps. VASP, in r²SCAN+rVV10 without spin, then relaxed each glass's atoms and volume at 0 K. Springs kept the hot anions from pairing. So fast a quench leaves more disorder than a real glass has, and the composition may really crystallise or unmix.", "cell": "Number 6 of 6. One cell's values scatter about the glass's.", "atoms_in_the_cell": {"Al": 19, "O": 64, "P": 7, "Si": 9}, "structure": {"method": "A learned potential's quench, last relaxed in r²SCAN+rVV10 by our DFT code.", "cubic_cell_side_angstrom": 10.761, "positions_angstrom": {"Al": [[2.42, 4.57, 6.9], [10.05, 10.68, 9.8], [10.11, 4.6, 7.01], [3.72, 10.13, 10.15], [7.91, 6.66, 5.16], [7.8, 4.26, 0.98], [8.76, 0.05, 4.88], [6.97, 6.66, 1.76], [7.07, 8.11, 7.55], [7.46, 4.08, 6.35], [6.98, 10.62, 9.37], [7.94, 5.57, 9.23], [8.59, 2.55, 8.94], [8.45, 8.11, 10.53], [5.92, 4.52, 3.8], [0.0, 6.48, 9.7], [1.91, 4.03, 1.09], [1.71, 2.04, 6.44], [5.52, 1.94, 10.11]], "O": [[6.2, 9.71, 3.06], [3.63, 3.99, 1.24], [3.97, 5.4, 6.67], [1.33, 9.71, 4.15], [9.87, 3.75, 3.77], [4.65, 2.68, 8.82], [1.17, 4.44, 2.61], [7.49, 3.4, 4.46], [7.38, 0.49, 5.78], [1.79, 0.78, 2.29], [3.78, 10.65, 3.71], [10.25, 10.39, 5.8], [7.48, 7.34, 3.53], [2.46, 0.51, 10.63], [2.91, 6.74, 1.94], [9.15, 1.53, 4.06], [8.45, 9.87, 10.0], [1.68, 0.82, 7.66], [6.03, 3.5, 0.53], [4.41, 5.4, 3.73], [5.24, 3.05, 2.96], [3.58, 8.78, 0.41], [4.57, 1.71, 0.92], [8.03, 8.04, 6.15], [8.88, 5.32, 5.86], [9.83, 1.41, 9.06], [5.89, 3.25, 6.43], [9.66, 5.01, 1.6], [0.91, 5.71, 6.32], [1.79, 1.39, 4.85], [5.39, 7.07, 1.3], [7.13, 1.6, 9.34], [6.75, 5.19, 7.83], [8.24, 2.79, 2.08], [8.79, 9.68, 3.58], [6.66, 9.84, 7.81], [7.73, 8.37, 1.38], [0.46, 9.72, 8.8], [2.24, 6.76, 4.42], [1.56, 6.93, 8.94], [0.03, 7.99, 5.31], [0.09, 0.22, 0.6], [1.37, 5.32, 10.69], [5.34, 0.02, 9.99], [3.69, 6.31, 10.2], [3.24, 2.92, 6.62], [5.52, 7.39, 7.27], [6.99, 5.06, 2.48], [1.63, 9.33, 6.6], [7.75, 7.45, 9.02], [10.09, 7.67, 10.65], [1.2, 2.5, 0.63], [8.29, 3.91, 10.01], [5.35, 9.57, 5.53], [6.4, 5.56, 5.4], [8.76, 3.33, 7.34], [0.8, 3.46, 6.84], [2.57, 4.63, 8.68], [7.69, 6.01, 0.24], [4.28, 8.06, 3.75], [4.93, 0.9, 6.93], [9.77, 5.56, 8.58], [10.52, 6.1, 3.76], [3.01, 9.67, 8.58]], "P": [[2.4, 5.82, 9.56], [0.57, 9.41, 5.45], [10.49, 4.85, 2.83], [8.59, 2.82, 3.54], [1.38, 0.99, 0.81], [4.85, 3.09, 1.5], [1.69, 10.12, 8.02]], "Si": [[3.53, 6.67, 3.45], [7.6, 8.89, 2.93], [5.48, 5.85, 6.87], [4.89, 9.5, 3.99], [6.08, 10.65, 6.47], [4.73, 2.5, 7.23], [3.93, 7.3, 0.8], [2.24, 0.32, 3.77], [0.79, 6.56, 4.98]]}}, "density": {"method": "The volume that VASP's r²SCAN+rVV10 gave after the learned potential's quench.", "known_error": "It was 4% from the measured density (root mean square) in 45 oxide glasses and dense films.", "g_per_cm3": 2.67}, "thermal_conductivity": {"method": "Calculated by the harmonic theory of Allen and Feldman, in r²SCAN+rVV10 without spin, by our plane-wave PAW DFT code. That relaxed the cell's atoms again at its volume, to 0.003 eV/Å, and found its force constants by perturbation theory, at 500 eV and Γ. They were interpolated to 4×4×4 wavevectors, with the long-ranged forces of the Born charges. A mode's diffusivity sums its couplings to the others by the heat flux, and we gave that sum's delta function a Gaussian's standard deviation of 1.5 meV, which is four spacings of the lower half of the modes. The modes have Bose–Einstein statistics, and the structure is frozen at every temperature. Anharmonicity, the long free paths of sound waves, any electrons' heat and a film's interfaces are left out.", "known_error": "It usually reads low, and it failed its check on films. For about 55 bulk oxide glasses at room temperature, it gave a median 0.8 of the measured value, and 0.65 to 1.1 for eight in ten. About a quarter of those were measured as diffusivities, which we multiplied by our own heat capacities. For 19 oxide and nitride films the median was 0.8 too, but that range was 0.5 to 1.6, and it predicted the changes between one laboratory's films no better than assuming none. In–Zn and In–Ga–Zn oxides read 0.45 to 0.75, and no oxide of Hf or Zr could be checked. Other temperatures are nearly unchecked, and the cold values can be much lower still, as Si₃N₄'s was at 100 K.", "at_300_k_w_per_m_k": 0.993, "along_x_y_and_z_at_300_k_w_per_m_k": [0.984, 1.01, 0.989], "by_temperature_w_per_m_k": {"100 K": 0.455, "150 K": 0.659, "200 K": 0.807, "250 K": 0.914, "300 K": 0.993, "400 K": 1.1, "500 K": 1.16, "600 K": 1.2}}, "dielectric_response": {"method": "Perturbation theory in r²SCAN+rVV10 by our DFT code, on a shifted 2×2×2 mesh, with the ions' part from the harmonic modes at Γ. One soft mode can dominate that part in a cell.", "known_error": "These weren't themselves checked against measurements. In 356 oxide cells both constants were a median 2% above those of a method in VASP, whose static constant erred by about 25% against measured oxides. That one was 1.6 to 1.8 times too high for five of nine films with much La or Zr, and only 0.4 to 0.6 of the four highest measured constants, those of Nb₂O₅, SrTa₂O₆, LaLuO₃ and a bismuth borate.", "electronic_dielectric_constant": 2.44, "static_dielectric_constant": 5.43, "mean_born_charges_e": {"Al": 2.76, "O": -1.66, "P": 3.5, "Si": 3.26}}, "run_times": ["r²SCAN+rVV10 relaxation, perturbation theory with a field and Allen–Feldman sums in our DFT code (99 atoms): 364 s on 16 vCPUs (AMD EPYC)."]}